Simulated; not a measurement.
{"material": "amorphous Y₀.₈Mg₀.₂O₁.₄ on 4H-SiC", "family": "amorphous insulators on GaN and silicon carbide", "design": {"channel": "4H-SiC", "host": "Y", "guest": "Mg", "share": 0.2, "nitrogen": 0}, "what": "one periodic stack of amorphous Y₀.₈Mg₀.₂O₁.₄ and 4H-SiC(0001), with two interfaces", "formula": "Mg8Y32C120H24O68Si120", "method": "Quenched from the melt with the learned potential PET-MAD, and partly relaxed in r²SCAN with the channel's inner planes held. The barriers use this stack's line-up, HSE06 edges for the channel, and dielectric-dependent PBE0 edges for the vibrating glass. The channel is two mirrored halves, whose backs are capped with hydrogen and face each other across a gap.", "check_against_measurements": {"summary": "Barriers for holes were compared with 18 photoemission values from three groups, mostly of simple oxides on GaN. A change of insulator within one group's values was 0.63 eV off, against 1.03 eV for predicting no change, but among the metal oxides alone it was hardly better than predicting no change. Barriers for electrons failed the same check (1.6 eV off, no better than no change), and oxynitrides, the interface's own dipole and the other properties are unchecked.", "properties": {"barrier for holes": {"bar": "missed, with an error in a change of 0.63 eV, where 0.5 was allowed and predicting no change gives 1.03", "least_change_taken_as_resolved": "0.65 eV"}}, "failed": {"barrier for electrons": "an error in a change of 1.63 eV, against a bar of 0.50 and 1.60 for predicting no change"}}, "caveats": ["The hybrid's gaps of these glasses can miss those of real films by about 2 eV either way. Silica's is 9.9 eV against a measured 8.9 (Afanas'ev and Stesmans, 2000), and MgO's barriers on GaN are 2.3 eV for holes and 0.1 for electrons, against a measured 1.2 and 2.8 (Supardan and colleagues, 2019)."], "caution": "Some of these results are doubtful; see the notes after them.", "quench_ps": 13.8, "barriers_ev": {"electrons": 0.659, "holes": 2.014}, "r2scan_gap_at_one_k_point_ev": 1.777, "largest_force_left_ev_angstrom": 0.073, "structure_from_learned_potential": {"lattice_angstrom": [[9.228, 5.328, 0.0], [-9.228, 5.328, 0.0], [0.0, 0.0, 46.772]], "sites_fractional": [["Si", 0.0055, 0.505, 0.5867], ["Si", 0.1694, 0.8351, 0.5858], ["Si", 0.0006, 0.0021, 0.5857], ["Si", 0.172, 0.3385, 0.5857], ["Si", 0.3366, 0.6683, 0.5866], ["Si", 0.3338, 0.1683, 0.5857], ["Si", 0.5069, 0.5012, 0.5869], ["Si", 0.6666, 0.8352, 0.5857], ["Si", 0.5005, 0.0061, 0.5866], ["Si", 0.6729, 0.337, 0.5853], ["Si", 0.837, 0.6695, 0.5852], ["Si", 0.8348, 0.1672, 0.5865], ["C", 0.1707, 0.6691, 0.5727], ["C", 0.334, 0.0021, 0.5725], ["C", 0.1675, 0.1692, 0.5727], ["C", 0.3394, 0.5033, 0.5729], ["C", 0.5005, 0.8372, 0.5734], ["C", 0.5031, 0.334, 0.5728], ["C", 0.6692, 0.669, 0.5727], ["C", 0.8342, 0.0011, 0.5725], ["C", 0.6694, 0.1686, 0.5726], ["C", 0.8384, 0.5035, 0.5723], ["C", 0.0032, 0.8365, 0.5726], ["C", 0.0024, 0.3359, 0.5735], ["Si", 0.1673, 0.667, 0.5322], ["Si", 0.3335, 0.0002, 0.5321], ["Si", 0.1666, 0.167, 0.5321], ["Si", 0.3345, 0.5007, 0.5323], ["Si", 0.4997, 0.834, 0.5325], ["Si", 0.5004, 0.3335, 0.5322], ["Si", 0.6667, 0.6669, 0.5322], ["Si", 0.8334, 0.0001, 0.5321], ["Si", 0.667, 0.1667, 0.5322], ["Si", 0.8343, 0.5005, 0.532], ["Si", 0.0005, 0.834, 0.5321], ["Si", 0.0002, 0.3338, 0.5325], ["C", 0.1667, 0.5, 0.5187], ["C", 0.3333, 0.8333, 0.5187], ["C", 0.1667, 1.0, 0.5187], ["C", 0.3333, 0.3333, 0.5187], ["C", 0.5, 0.6667, 0.5187], ["C", 0.5, 0.1667, 0.5187], ["C", 0.6667, 0.5, 0.5187], ["C", 0.8333, 0.8333, 0.5187], ["C", 0.6667, 1.0, 0.5187], ["C", 0.8333, 0.3333, 0.5187], ["C", 0.0, 0.6667, 0.5187], ["C", 0.0, 0.1667, 0.5187], ["Si", 0.1667, 0.5, 0.4782], ["Si", 0.3333, 0.8333, 0.4782], ["Si", 0.1667, 1.0, 0.4782], ["Si", 0.3333, 0.3333, 0.4782], ["Si", 0.5, 0.6667, 0.4782], ["Si", 0.5, 0.1667, 0.4782], ["Si", 0.6667, 0.5, 0.4782], ["Si", 0.8333, 0.8333, 0.4782], ["Si", 0.6667, 1.0, 0.4782], ["Si", 0.8333, 0.3333, 0.4782], ["Si", 0.0, 0.6667, 0.4782], ["Si", 0.0, 0.1667, 0.4782], ["C", 0.1667, 0.6667, 0.4648], ["C", 0.3333, 0.0, 0.4648], ["C", 0.1667, 0.1667, 0.4648], ["C", 0.3333, 0.5, 0.4648], ["C", 0.5, 0.8333, 0.4648], ["C", 0.5, 0.3333, 0.4648], ["C", 0.6667, 0.6667, 0.4648], ["C", 0.8333, 0.0, 0.4648], ["C", 0.6667, 0.1667, 0.4648], ["C", 0.8333, 0.5, 0.4648], ["C", 0.0, 0.8333, 0.4648], ["C", 0.0, 0.3333, 0.4648], ["Si", 0.1667, 0.6667, 0.4244], ["Si", 0.3333, 0.0, 0.4244], ["Si", 0.1667, 0.1667, 0.4244], ["Si", 0.3333, 0.5, 0.4244], ["Si", 0.5, 0.8333, 0.4244], ["Si", 0.5, 0.3333, 0.4244], ["Si", 0.6667, 0.6667, 0.4244], ["Si", 0.8333, 0.0, 0.4244], ["Si", 0.6667, 0.1667, 0.4244], ["Si", 0.8333, 0.5, 0.4244], ["Si", 0.0, 0.8333, 0.4244], ["Si", 0.0, 0.3333, 0.4244], ["C", 1.0, 0.5, 0.4111], ["C", 0.1667, 0.8333, 0.4111], ["C", 0.0, 0.0, 0.4111], ["C", 0.1667, 0.3333, 0.4111], ["C", 0.3333, 0.6667, 0.4111], ["C", 0.3333, 0.1667, 0.4111], ["C", 0.5, 0.5, 0.4111], ["C", 0.6667, 0.8333, 0.4111], ["C", 0.5, 1.0, 0.4111], ["C", 0.6667, 0.3333, 0.4111], ["C", 0.8333, 0.6667, 0.4111], ["C", 0.8333, 0.1667, 0.4111], ["Si", 1.0, 0.5, 0.3706], ["Si", 0.1667, 0.8333, 0.3706], ["Si", 0.0, 0.0, 0.3706], ["Si", 0.1667, 0.3333, 0.3706], ["Si", 0.3333, 0.6667, 0.3706], ["Si", 0.3333, 0.1667, 0.3706], ["Si", 0.5, 0.5, 0.3706], ["Si", 0.6667, 0.8333, 0.3706], ["Si", 0.5, 1.0, 0.3706], ["Si", 0.6667, 0.3333, 0.3706], ["Si", 0.8333, 0.6667, 0.3706], ["Si", 0.8333, 0.1667, 0.3706], ["C", 0.1667, 0.6667, 0.3571], ["C", 0.3333, 0.0, 0.3571], ["C", 0.1667, 0.1667, 0.3571], ["C", 0.3333, 0.5, 0.3571], ["C", 0.5, 0.8333, 0.3571], ["C", 0.5, 0.3333, 0.3571], ["C", 0.6667, 0.6667, 0.3571], ["C", 0.8333, 0.0, 0.3571], ["C", 0.6667, 0.1667, 0.3571], ["C", 0.8333, 0.5, 0.3571], ["C", 0.0, 0.8333, 0.3571], ["C", 0.0, 0.3333, 0.3571], ["H", 0.1667, 0.6667, 0.3342], ["H", 0.3333, 0.0, 0.3342], ["H", 0.1667, 0.1667, 0.3342], ["H", 0.3333, 0.5, 0.3342], ["H", 0.5, 0.8333, 0.3342], ["H", 0.5, 0.3333, 0.3342], ["H", 0.6667, 0.6667, 0.3342], ["H", 0.8333, 0.0, 0.3342], ["H", 0.6667, 0.1667, 0.3342], ["H", 0.8333, 0.5, 0.3342], ["H", 0.0, 0.8333, 0.3342], ["H", 0.0, 0.3333, 0.3342], ["Si", 0.9985, 0.4955, 0.9984], ["Si", 0.1648, 0.8292, 0.9986], ["Si", 0.9979, 0.0093, 0.9993], ["Si", 0.1772, 0.3371, 0.0004], ["Si", 0.3322, 0.6652, 0.9983], ["Si", 0.3247, 0.1603, 0.0008], ["Si", 0.5057, 0.5051, 0.9995], ["Si", 0.6642, 0.8385, 0.9971], ["Si", 0.4955, 0.0016, 0.0004], ["Si", 0.666, 0.3391, 0.9981], ["Si", 0.8369, 0.6717, 0.9993], ["Si", 0.8305, 0.1664, 0.0042], ["C", 0.1643, 0.6628, 0.0125], ["C", 0.3288, 0.9965, 0.0143], ["C", 0.1647, 0.1681, 0.0146], ["C", 0.338, 0.5043, 0.0136], ["C", 0.4971, 0.8338, 0.0127], ["C", 0.4973, 0.3323, 0.0128], ["C", 0.6698, 0.6729, 0.0128], ["C", 0.8298, 0.9995, 0.0139], ["C", 0.6649, 0.1709, 0.0131], ["C", 0.8344, 0.5011, 0.0126], ["C", 0.0024, 0.8404, 0.0124], ["C", 0.0034, 0.333, 0.0132], ["Si", 0.1662, 0.6661, 0.0531], ["Si", 0.332, 0.9987, 0.0539], ["Si", 0.1663, 0.1667, 0.0542], ["Si", 0.3346, 0.5011, 0.0537], ["Si", 0.4992, 0.8327, 0.0531], ["Si", 0.4998, 0.3334, 0.0533], ["Si", 0.6672, 0.6682, 0.0531], ["Si", 0.8325, 0.999, 0.0541], ["Si", 0.6662, 0.1677, 0.0539], ["Si", 0.8335, 0.5003, 0.0532], ["Si", 0.0008, 0.835, 0.0531], ["Si", 0.0008, 0.3334, 0.054], ["C", 0.1667, 0.5, 0.0672], ["C", 0.3333, 0.8333, 0.0672], ["C", 0.1667, 1.0, 0.0672], ["C", 0.3333, 0.3333, 0.0672], ["C", 0.5, 0.6667, 0.0672], ["C", 0.5, 0.1667, 0.0672], ["C", 0.6667, 0.5, 0.0672], ["C", 0.8333, 0.8333, 0.0672], ["C", 0.6667, 1.0, 0.0672], ["C", 0.8333, 0.3333, 0.0672], ["C", 0.0, 0.6667, 0.0672], ["C", 0.0, 0.1667, 0.0672], ["Si", 0.1667, 0.5, 0.1077], ["Si", 0.3333, 0.8333, 0.1077], ["Si", 0.1667, 1.0, 0.1077], ["Si", 0.3333, 0.3333, 0.1077], ["Si", 0.5, 0.6667, 0.1077], ["Si", 0.5, 0.1667, 0.1077], ["Si", 0.6667, 0.5, 0.1077], ["Si", 0.8333, 0.8333, 0.1077], ["Si", 0.6667, 1.0, 0.1077], ["Si", 0.8333, 0.3333, 0.1077], ["Si", 0.0, 0.6667, 0.1077], ["Si", 0.0, 0.1667, 0.1077], ["C", 0.1667, 0.6667, 0.1211], ["C", 0.3333, 0.0, 0.1211], ["C", 0.1667, 0.1667, 0.1211], ["C", 0.3333, 0.5, 0.1211], ["C", 0.5, 0.8333, 0.1211], ["C", 0.5, 0.3333, 0.1211], ["C", 0.6667, 0.6667, 0.1211], ["C", 0.8333, 0.0, 0.1211], ["C", 0.6667, 0.1667, 0.1211], ["C", 0.8333, 0.5, 0.1211], ["C", 0.0, 0.8333, 0.1211], ["C", 0.0, 0.3333, 0.1211], ["Si", 0.1667, 0.6667, 0.1615], ["Si", 0.3333, 0.0, 0.1615], ["Si", 0.1667, 0.1667, 0.1615], ["Si", 0.3333, 0.5, 0.1615], ["Si", 0.5, 0.8333, 0.1615], ["Si", 0.5, 0.3333, 0.1615], ["Si", 0.6667, 0.6667, 0.1615], ["Si", 0.8333, 0.0, 0.1615], ["Si", 0.6667, 0.1667, 0.1615], ["Si", 0.8333, 0.5, 0.1615], ["Si", 0.0, 0.8333, 0.1615], ["Si", 0.0, 0.3333, 0.1615], ["C", 1.0, 0.5, 0.1748], ["C", 0.1667, 0.8333, 0.1748], ["C", 0.0, 0.0, 0.1748], ["C", 0.1667, 0.3333, 0.1748], ["C", 0.3333, 0.6667, 0.1748], ["C", 0.3333, 0.1667, 0.1748], ["C", 0.5, 0.5, 0.1748], ["C", 0.6667, 0.8333, 0.1748], ["C", 0.5, 1.0, 0.1748], ["C", 0.6667, 0.3333, 0.1748], ["C", 0.8333, 0.6667, 0.1748], ["C", 0.8333, 0.1667, 0.1748], ["Si", 1.0, 0.5, 0.2153], ["Si", 0.1667, 0.8333, 0.2153], ["Si", 0.0, 0.0, 0.2153], ["Si", 0.1667, 0.3333, 0.2153], ["Si", 0.3333, 0.6667, 0.2153], ["Si", 0.3333, 0.1667, 0.2153], ["Si", 0.5, 0.5, 0.2153], ["Si", 0.6667, 0.8333, 0.2153], ["Si", 0.5, 1.0, 0.2153], ["Si", 0.6667, 0.3333, 0.2153], ["Si", 0.8333, 0.6667, 0.2153], ["Si", 0.8333, 0.1667, 0.2153], ["C", 0.1667, 0.6667, 0.2288], ["C", 0.3333, 0.0, 0.2288], ["C", 0.1667, 0.1667, 0.2288], ["C", 0.3333, 0.5, 0.2288], ["C", 0.5, 0.8333, 0.2288], ["C", 0.5, 0.3333, 0.2288], ["C", 0.6667, 0.6667, 0.2288], ["C", 0.8333, 0.0, 0.2288], ["C", 0.6667, 0.1667, 0.2288], ["C", 0.8333, 0.5, 0.2288], ["C", 0.0, 0.8333, 0.2288], ["C", 0.0, 0.3333, 0.2288], ["H", 0.1667, 0.6667, 0.2517], ["H", 0.3333, 0.0, 0.2517], ["H", 0.1667, 0.1667, 0.2517], ["H", 0.3333, 0.5, 0.2517], ["H", 0.5, 0.8333, 0.2517], ["H", 0.5, 0.3333, 0.2517], ["H", 0.6667, 0.6667, 0.2517], ["H", 0.8333, 0.0, 0.2517], ["H", 0.6667, 0.1667, 0.2517], ["H", 0.8333, 0.5, 0.2517], ["H", 0.0, 0.8333, 0.2517], ["H", 0.0, 0.3333, 0.2517], ["O", 0.0898, 0.6695, 0.7991], ["Y", 0.9317, 0.4276, 0.8169], ["Y", 0.9794, 0.249, 0.945], ["Y", 0.0749, 0.5937, 0.9234], ["Y", 0.6464, 0.9956, 0.651], ["Mg", 0.3599, 0.2516, 0.8826], ["O", 0.9932, 0.0364, 0.9646], ["Mg", 0.3849, 0.0045, 0.7072], ["O", 0.1589, 0.813, 0.9638], ["O", 0.5035, 0.5171, 0.7066], ["O", 0.0412, 0.982, 0.7989], ["Y", 0.0195, 0.1956, 0.6515], ["Y", 0.9363, 0.7306, 0.7813], ["O", 0.536, 0.056, 0.9105], ["O", 0.4742, 0.3823, 0.9145], ["O", 0.833, 0.1575, 0.6216], ["O", 0.5014, 0.9372, 0.8481], ["O", 0.1118, 0.5191, 0.8489], ["O", 0.4276, 0.1606, 0.7365], ["O", 0.1923, 0.3418, 0.9658], ["Y", 0.8416, 0.5092, 0.6503], ["O", 0.5188, 0.5147, 0.965], ["O", 0.8394, 0.1453, 0.678], ["O", 0.3343, 0.6614, 0.6221], ["O", 0.6702, 0.3811, 0.682], ["O", 0.1816, 0.3464, 0.6211], ["O", 0.6636, 0.8382, 0.6209], ["O", 0.2678, 0.069, 0.9073], ["O", 0.2373, 0.9388, 0.8487], ["O", 0.685, 0.3446, 0.6204], ["Mg", 0.699, 0.5452, 0.7074], ["O", 0.5609, 0.0879, 0.6817], ["O", 0.7982, 0.1439, 0.7368], ["Mg", 0.3544, 0.9638, 0.8861], ["O", 0.8478, 0.6742, 0.9652], ["O", 0.0144, 0.5192, 0.6219], ["Mg", 0.1563, 0.4806, 0.7035], ["O", 0.8577, 0.2467, 0.8524], ["O", 0.5152, 0.4981, 0.6219], ["O", 0.331, 0.6579, 0.9631], ["O", 0.4901, 0.0163, 0.9663], ["O", 0.7962, 0.5372, 0.8051], ["O", 0.5242, 0.2273, 0.8681], ["Y", 0.3589, 0.4987, 0.6498], ["Y", 0.9979, 0.8199, 0.7135], ["Y", 0.2537, 0.4337, 0.7814], ["O", 0.2693, 0.7744, 0.9061], ["O", 0.6676, 0.8463, 0.6838], ["Y", 0.2657, 0.7496, 0.7651], ["O", 0.0311, 0.3239, 0.7907], ["O", 0.1709, 0.835, 0.6212], ["O", 0.1809, 0.2284, 0.8628], ["O", 0.8378, 0.4585, 0.9095], ["O", 0.1396, 0.8546, 0.7502], ["O", 0.4525, 0.8846, 0.7338], ["Y", 0.2651, 0.0794, 0.7721], ["O", 0.6668, 0.2222, 0.8021], ["O", 0.1952, 0.8531, 0.6833], ["Y", 0.3649, 0.4976, 0.9324], ["O", 0.7333, 0.9902, 0.7902], ["Y", 0.0715, 0.0096, 0.8469], ["Y", 0.4665, 0.1824, 0.9376], ["O", 0.8413, 0.6719, 0.6203], ["Y", 0.6022, 0.0587, 0.7666], ["Y", 0.3348, 0.2911, 0.714], ["Y", 0.185, 0.6855, 0.6528], ["Mg", 0.6163, 0.3752, 0.7967], ["Y", 0.7753, 0.2687, 0.7025], ["O", 0.842, 0.9353, 0.8585], ["O", 0.1949, 0.34, 0.6824], ["Y", 0.1704, 0.9952, 0.6513], ["O", 0.3828, 0.9612, 0.7891], ["O", 0.1253, 0.418, 0.9122], ["Y", 0.7119, 0.5507, 0.931], ["O", 0.9881, 0.9885, 0.6768], ["O", 0.9009, 0.7951, 0.9125], ["Y", 0.947, 0.0993, 0.7696], ["O", 0.9977, 0.002, 0.6214], ["O", 0.3406, 0.6507, 0.7987], ["O", 0.2948, 0.1331, 0.9668], ["O", 0.3275, 0.163, 0.6208], ["Y", 0.4555, 0.1057, 0.8291], ["O", 0.5013, 0.0234, 0.6217], ["Y", 0.725, 0.0204, 0.8351], ["Y", 0.5122, 0.2167, 0.651], ["Y", 0.265, 0.7334, 0.8345], ["Y", 0.0954, 0.9401, 0.9378], ["Y", 0.7255, 0.242, 0.8895], ["O", 0.6593, 0.3447, 0.9632], ["Y", 0.7689, 0.887, 0.9038], ["O", 0.8358, 0.63, 0.7391], ["O", 0.8365, 0.1205, 0.9114], ["O", 0.1988, 0.2362, 0.7531], ["Y", 0.8088, 0.8114, 0.6506], ["O", 0.9962, 0.4664, 0.9639], ["O", 0.263, 0.5551, 0.7401], ["Mg", 0.8364, 0.0074, 0.7067], ["O", 0.3309, 0.1538, 0.6799], ["O", 0.5477, 0.7096, 0.9129], ["O", 0.9904, 0.4773, 0.6832], ["O", 0.8437, 0.6755, 0.6791], ["Mg", 0.0774, 0.3419, 0.87], ["O", 0.9137, 0.9409, 0.7366], ["O", 0.3224, 0.6405, 0.6804], ["Y", 0.4738, 0.8522, 0.9351], ["O", 0.6625, 0.8626, 0.9632], ["O", 0.4083, 0.261, 0.8013], ["Y", 0.4823, 0.714, 0.7134]]}, "structure_after_r2scan": {"lattice_angstrom": [[9.228, 5.328, 0.0], [-9.228, 5.328, 0.0], [0.0, 0.0, 46.772]], "sites_fractional": [["Si", 0.0035, 0.5023, 0.5865], ["Si", 0.1683, 0.8328, 0.5857], ["Si", 0.9991, 0.9995, 0.5856], ["Si", 0.1693, 0.3353, 0.5855], ["Si", 0.3353, 0.6661, 0.5864], ["Si", 0.332, 0.1659, 0.5859], ["Si", 0.5061, 0.4996, 0.5868], ["Si", 0.666, 0.833, 0.5855], ["Si", 0.4991, 0.0033, 0.5863], ["Si", 0.6704, 0.3341, 0.5852], ["Si", 0.8359, 0.6668, 0.5853], ["Si", 0.8326, 0.1646, 0.5865], ["C", 0.1693, 0.667, 0.5726], ["C", 0.3329, 0.0003, 0.5724], ["C", 0.1662, 0.167, 0.5727], ["C", 0.3377, 0.5009, 0.573], ["C", 0.4997, 0.835, 0.5732], ["C", 0.5013, 0.3321, 0.5728], ["C", 0.6686, 0.6672, 0.5726], ["C", 0.8333, 0.9993, 0.5724], ["C", 0.6679, 0.1665, 0.5725], ["C", 0.8364, 0.5008, 0.5723], ["C", 0.0021, 0.8343, 0.5726], ["C", 0.0005, 0.3335, 0.5733], ["Si", 0.1672, 0.6666, 0.5322], ["Si", 0.3333, 0.9999, 0.5321], ["Si", 0.1664, 0.1665, 0.5322], ["Si", 0.3343, 0.5002, 0.5324], ["Si", 0.4996, 0.8336, 0.5324], ["Si", 0.5, 0.333, 0.5323], ["Si", 0.6668, 0.6665, 0.5322], ["Si", 0.8333, 0.9999, 0.5321], ["Si", 0.6668, 0.1664, 0.5322], ["Si", 0.834, 0.5, 0.5321], ["Si", 0.0003, 0.8336, 0.5321], ["Si", 0.9997, 0.3333, 0.5325], ["C", 0.1667, 0.5, 0.5187], ["C", 0.3333, 0.8333, 0.5187], ["C", 0.1667, 1.0, 0.5187], ["C", 0.3333, 0.3333, 0.5187], ["C", 0.5, 0.6667, 0.5187], ["C", 0.5, 0.1667, 0.5187], ["C", 0.6667, 0.5, 0.5187], ["C", 0.8333, 0.8333, 0.5187], ["C", 0.6667, 1.0, 0.5187], ["C", 0.8333, 0.3333, 0.5187], ["C", 0.0, 0.6667, 0.5187], ["C", 0.0, 0.1667, 0.5187], ["Si", 0.1667, 0.5, 0.4782], ["Si", 0.3333, 0.8333, 0.4782], ["Si", 0.1667, 1.0, 0.4782], ["Si", 0.3333, 0.3333, 0.4782], ["Si", 0.5, 0.6667, 0.4782], ["Si", 0.5, 0.1667, 0.4782], ["Si", 0.6667, 0.5, 0.4782], ["Si", 0.8333, 0.8333, 0.4782], ["Si", 0.6667, 1.0, 0.4782], ["Si", 0.8333, 0.3333, 0.4782], ["Si", 0.0, 0.6667, 0.4782], ["Si", 0.0, 0.1667, 0.4782], ["C", 0.1667, 0.6667, 0.4648], ["C", 0.3333, 0.0, 0.4648], ["C", 0.1667, 0.1667, 0.4648], ["C", 0.3333, 0.5, 0.4648], ["C", 0.5, 0.8333, 0.4648], ["C", 0.5, 0.3333, 0.4648], ["C", 0.6667, 0.6667, 0.4648], ["C", 0.8333, 0.0, 0.4648], ["C", 0.6667, 0.1667, 0.4648], ["C", 0.8333, 0.5, 0.4648], ["C", 0.0, 0.8333, 0.4648], ["C", 0.0, 0.3333, 0.4648], ["Si", 0.1667, 0.6667, 0.4244], ["Si", 0.3333, 0.0, 0.4244], ["Si", 0.1667, 0.1667, 0.4244], ["Si", 0.3333, 0.5, 0.4244], ["Si", 0.5, 0.8333, 0.4244], ["Si", 0.5, 0.3333, 0.4244], ["Si", 0.6667, 0.6667, 0.4244], ["Si", 0.8333, 0.0, 0.4244], ["Si", 0.6667, 0.1667, 0.4244], ["Si", 0.8333, 0.5, 0.4244], ["Si", 0.0, 0.8333, 0.4244], ["Si", 0.0, 0.3333, 0.4244], ["C", 1.0, 0.5, 0.4111], ["C", 0.1667, 0.8333, 0.4111], ["C", 0.0, 0.0, 0.4111], ["C", 0.1667, 0.3333, 0.4111], ["C", 0.3333, 0.6667, 0.4111], ["C", 0.3333, 0.1667, 0.4111], ["C", 0.5, 0.5, 0.4111], ["C", 0.6667, 0.8333, 0.4111], ["C", 0.5, 1.0, 0.4111], ["C", 0.6667, 0.3333, 0.4111], ["C", 0.8333, 0.6667, 0.4111], ["C", 0.8333, 0.1667, 0.4111], ["Si", 1.0, 0.5, 0.3706], ["Si", 0.1667, 0.8333, 0.3706], ["Si", 0.0, 0.0, 0.3706], ["Si", 0.1667, 0.3333, 0.3706], ["Si", 0.3333, 0.6667, 0.3706], ["Si", 0.3333, 0.1667, 0.3706], ["Si", 0.5, 0.5, 0.3706], ["Si", 0.6667, 0.8333, 0.3706], ["Si", 0.5, 1.0, 0.3706], ["Si", 0.6667, 0.3333, 0.3706], ["Si", 0.8333, 0.6667, 0.3706], ["Si", 0.8333, 0.1667, 0.3706], ["C", 0.1667, 0.6667, 0.3571], ["C", 0.3333, 0.0, 0.3571], ["C", 0.1667, 0.1667, 0.3571], ["C", 0.3333, 0.5, 0.3571], ["C", 0.5, 0.8333, 0.3571], ["C", 0.5, 0.3333, 0.3571], ["C", 0.6667, 0.6667, 0.3571], ["C", 0.8333, 0.0, 0.3571], ["C", 0.6667, 0.1667, 0.3571], ["C", 0.8333, 0.5, 0.3571], ["C", 0.0, 0.8333, 0.3571], ["C", 0.0, 0.3333, 0.3571], ["H", 0.1667, 0.6667, 0.3342], ["H", 0.3333, 0.0, 0.3342], ["H", 0.1667, 0.1667, 0.3342], ["H", 0.3333, 0.5, 0.3342], ["H", 0.5, 0.8333, 0.3342], ["H", 0.5, 0.3333, 0.3342], ["H", 0.6667, 0.6667, 0.3342], ["H", 0.8333, 0.0, 0.3342], ["H", 0.6667, 0.1667, 0.3342], ["H", 0.8333, 0.5, 0.3342], ["H", 0.0, 0.8333, 0.3342], ["H", 0.0, 0.3333, 0.3342], ["Si", 0.996, 0.4944, 0.9986], ["Si", 0.164, 0.8274, 0.9987], ["Si", 0.9978, 0.0083, 0.9993], ["Si", 0.1772, 0.3352, 0.0003], ["Si", 0.3305, 0.6632, 0.9985], ["Si", 0.3236, 0.1587, 0.0008], ["Si", 0.5043, 0.5034, 0.9994], ["Si", 0.6623, 0.8365, 0.9971], ["Si", 0.4937, 0.9991, 0.0005], ["Si", 0.6643, 0.338, 0.998], ["Si", 0.8356, 0.6701, 0.9992], ["Si", 0.8289, 0.1643, 0.009], ["C", 0.1628, 0.6608, 0.0125], ["C", 0.3282, 0.9953, 0.0142], ["C", 0.164, 0.1669, 0.0146], ["C", 0.3369, 0.5026, 0.0135], ["C", 0.4961, 0.8324, 0.0126], ["C", 0.496, 0.3307, 0.0126], ["C", 0.6689, 0.6716, 0.0125], ["C", 0.8288, 0.9976, 0.014], ["C", 0.6639, 0.1693, 0.0129], ["C", 0.8327, 0.4998, 0.0126], ["C", 0.0013, 0.8389, 0.0121], ["C", 0.0014, 0.3307, 0.0129], ["Si", 0.1659, 0.666, 0.0531], ["Si", 0.3315, 0.998, 0.0538], ["Si", 0.1666, 0.1665, 0.0541], ["Si", 0.3347, 0.5007, 0.0536], ["Si", 0.4984, 0.8319, 0.0531], ["Si", 0.4994, 0.3333, 0.0531], ["Si", 0.6667, 0.6678, 0.0529], ["Si", 0.8324, 0.9981, 0.0547], ["Si", 0.6653, 0.1673, 0.0545], ["Si", 0.833, 0.5004, 0.0531], ["Si", 0.0009, 0.8349, 0.053], ["Si", 0.0011, 0.3333, 0.0546], ["C", 0.1667, 0.5, 0.0672], ["C", 0.3333, 0.8333, 0.0672], ["C", 0.1667, 1.0, 0.0672], ["C", 0.3333, 0.3333, 0.0672], ["C", 0.5, 0.6667, 0.0672], ["C", 0.5, 0.1667, 0.0672], ["C", 0.6667, 0.5, 0.0672], ["C", 0.8333, 0.8333, 0.0672], ["C", 0.6667, 1.0, 0.0672], ["C", 0.8333, 0.3333, 0.0672], ["C", 0.0, 0.6667, 0.0672], ["C", 0.0, 0.1667, 0.0672], ["Si", 0.1667, 0.5, 0.1077], ["Si", 0.3333, 0.8333, 0.1077], ["Si", 0.1667, 1.0, 0.1077], ["Si", 0.3333, 0.3333, 0.1077], ["Si", 0.5, 0.6667, 0.1077], ["Si", 0.5, 0.1667, 0.1077], ["Si", 0.6667, 0.5, 0.1077], ["Si", 0.8333, 0.8333, 0.1077], ["Si", 0.6667, 1.0, 0.1077], ["Si", 0.8333, 0.3333, 0.1077], ["Si", 0.0, 0.6667, 0.1077], ["Si", 0.0, 0.1667, 0.1077], ["C", 0.1667, 0.6667, 0.1211], ["C", 0.3333, 0.0, 0.1211], ["C", 0.1667, 0.1667, 0.1211], ["C", 0.3333, 0.5, 0.1211], ["C", 0.5, 0.8333, 0.1211], ["C", 0.5, 0.3333, 0.1211], ["C", 0.6667, 0.6667, 0.1211], ["C", 0.8333, 0.0, 0.1211], ["C", 0.6667, 0.1667, 0.1211], ["C", 0.8333, 0.5, 0.1211], ["C", 0.0, 0.8333, 0.1211], ["C", 0.0, 0.3333, 0.1211], ["Si", 0.1667, 0.6667, 0.1615], ["Si", 0.3333, 0.0, 0.1615], ["Si", 0.1667, 0.1667, 0.1615], ["Si", 0.3333, 0.5, 0.1615], ["Si", 0.5, 0.8333, 0.1615], ["Si", 0.5, 0.3333, 0.1615], ["Si", 0.6667, 0.6667, 0.1615], ["Si", 0.8333, 0.0, 0.1615], ["Si", 0.6667, 0.1667, 0.1615], ["Si", 0.8333, 0.5, 0.1615], ["Si", 0.0, 0.8333, 0.1615], ["Si", 0.0, 0.3333, 0.1615], ["C", 1.0, 0.5, 0.1748], ["C", 0.1667, 0.8333, 0.1748], ["C", 0.0, 0.0, 0.1748], ["C", 0.1667, 0.3333, 0.1748], ["C", 0.3333, 0.6667, 0.1748], ["C", 0.3333, 0.1667, 0.1748], ["C", 0.5, 0.5, 0.1748], ["C", 0.6667, 0.8333, 0.1748], ["C", 0.5, 1.0, 0.1748], ["C", 0.6667, 0.3333, 0.1748], ["C", 0.8333, 0.6667, 0.1748], ["C", 0.8333, 0.1667, 0.1748], ["Si", 1.0, 0.5, 0.2153], ["Si", 0.1667, 0.8333, 0.2153], ["Si", 0.0, 0.0, 0.2153], ["Si", 0.1667, 0.3333, 0.2153], ["Si", 0.3333, 0.6667, 0.2153], ["Si", 0.3333, 0.1667, 0.2153], ["Si", 0.5, 0.5, 0.2153], ["Si", 0.6667, 0.8333, 0.2153], ["Si", 0.5, 1.0, 0.2153], ["Si", 0.6667, 0.3333, 0.2153], ["Si", 0.8333, 0.6667, 0.2153], ["Si", 0.8333, 0.1667, 0.2153], ["C", 0.1667, 0.6667, 0.2288], ["C", 0.3333, 0.0, 0.2288], ["C", 0.1667, 0.1667, 0.2288], ["C", 0.3333, 0.5, 0.2288], ["C", 0.5, 0.8333, 0.2288], ["C", 0.5, 0.3333, 0.2288], ["C", 0.6667, 0.6667, 0.2288], ["C", 0.8333, 0.0, 0.2288], ["C", 0.6667, 0.1667, 0.2288], ["C", 0.8333, 0.5, 0.2288], ["C", 0.0, 0.8333, 0.2288], ["C", 0.0, 0.3333, 0.2288], ["H", 0.1667, 0.6667, 0.2517], ["H", 0.3333, 0.0, 0.2517], ["H", 0.1667, 0.1667, 0.2517], ["H", 0.3333, 0.5, 0.2517], ["H", 0.5, 0.8333, 0.2517], ["H", 0.5, 0.3333, 0.2517], ["H", 0.6667, 0.6667, 0.2517], ["H", 0.8333, 0.0, 0.2517], ["H", 0.6667, 0.1667, 0.2517], ["H", 0.8333, 0.5, 0.2517], ["H", 0.0, 0.8333, 0.2517], ["H", 0.0, 0.3333, 0.2517], ["O", 0.0817, 0.6541, 0.7985], ["Y", 0.9287, 0.4174, 0.8167], ["Y", 0.9801, 0.2526, 0.9444], ["Y", 0.0704, 0.5911, 0.9241], ["Y", 0.6401, 0.9843, 0.6506], ["Mg", 0.3539, 0.244, 0.8825], ["O", 0.9891, 0.0351, 0.9646], ["Mg", 0.3789, 0.9914, 0.7069], ["O", 0.1577, 0.8099, 0.9638], ["O", 0.4981, 0.5026, 0.7096], ["O", 0.0327, 0.9677, 0.7992], ["Y", 0.0126, 0.1865, 0.6511], ["Y", 0.9274, 0.7156, 0.7811], ["O", 0.531, 0.0497, 0.91], ["O", 0.4698, 0.3768, 0.9143], ["O", 0.8284, 0.1529, 0.6216], ["O", 0.4955, 0.9251, 0.8471], ["O", 0.1102, 0.51, 0.8481], ["O", 0.4151, 0.1429, 0.7366], ["O", 0.1903, 0.3404, 0.9656], ["Y", 0.8363, 0.4982, 0.6501], ["O", 0.5174, 0.5125, 0.9649], ["O", 0.8323, 0.1304, 0.6781], ["O", 0.333, 0.658, 0.6218], ["O", 0.6653, 0.3677, 0.682], ["O", 0.1746, 0.3401, 0.6208], ["O", 0.6631, 0.8335, 0.6205], ["O", 0.262, 0.0622, 0.9076], ["O", 0.2291, 0.9263, 0.8488], ["O", 0.679, 0.3382, 0.6203], ["Mg", 0.6925, 0.5296, 0.7078], ["O", 0.555, 0.0747, 0.6817], ["O", 0.7877, 0.1256, 0.737], ["Mg", 0.3449, 0.9537, 0.8864], ["O", 0.8473, 0.6717, 0.9649], ["O", 0.0113, 0.5143, 0.6216], ["Mg", 0.15, 0.4664, 0.7024], ["O", 0.8517, 0.2405, 0.8527], ["O", 0.5155, 0.4984, 0.6218], ["O", 0.3292, 0.6549, 0.9633], ["O", 0.4902, 0.015, 0.9663], ["O", 0.7892, 0.5203, 0.8047], ["O", 0.5163, 0.2173, 0.8674], ["Y", 0.3522, 0.489, 0.6485], ["Y", 0.9895, 0.8055, 0.7132], ["Y", 0.2444, 0.4171, 0.7807], ["O", 0.265, 0.7683, 0.9073], ["O", 0.6571, 0.8299, 0.6833], ["Y", 0.2541, 0.7315, 0.7638], ["O", 0.0224, 0.3075, 0.7907], ["O", 0.1697, 0.8305, 0.621], ["O", 0.1726, 0.2167, 0.8629], ["O", 0.8333, 0.4542, 0.9097], ["O", 0.1293, 0.8395, 0.7501], ["O", 0.4432, 0.8673, 0.7337], ["Y", 0.2555, 0.0623, 0.772], ["O", 0.6563, 0.2025, 0.8017], ["O", 0.1872, 0.8405, 0.6831], ["Y", 0.363, 0.4947, 0.9325], ["O", 0.7256, 0.9717, 0.7906], ["Y", 0.0627, 0.9972, 0.8473], ["Y", 0.4627, 0.1773, 0.9377], ["O", 0.8408, 0.6663, 0.6203], ["Y", 0.5929, 0.0367, 0.767], ["Y", 0.3269, 0.2763, 0.714], ["Y", 0.182, 0.6784, 0.6521], ["Mg", 0.6093, 0.3582, 0.7965], ["Y", 0.7692, 0.2544, 0.7026], ["O", 0.8373, 0.9315, 0.8595], ["O", 0.1915, 0.3276, 0.6816], ["Y", 0.1651, 0.9867, 0.6512], ["O", 0.3709, 0.9402, 0.7894], ["O", 0.1212, 0.4129, 0.9123], ["Y", 0.7073, 0.5473, 0.9314], ["O", 0.9811, 0.9752, 0.677], ["O", 0.8983, 0.7932, 0.9125], ["Y", 0.938, 0.0823, 0.7695], ["O", 0.9952, 0.9976, 0.6214], ["O", 0.3331, 0.6355, 0.7971], ["O", 0.2922, 0.13, 0.9668], ["O", 0.3242, 0.1593, 0.621], ["Y", 0.4454, 0.0906, 0.8289], ["O", 0.4983, 0.017, 0.6215], ["Y", 0.7201, 0.0129, 0.8351], ["Y", 0.5076, 0.205, 0.6508], ["Y", 0.2619, 0.7236, 0.8326], ["Y", 0.0913, 0.9363, 0.9386], ["Y", 0.7193, 0.238, 0.8892], ["O", 0.6564, 0.3402, 0.9631], ["Y", 0.7665, 0.8858, 0.905], ["O", 0.8323, 0.6127, 0.7391], ["O", 0.8345, 0.1207, 0.9117], ["O", 0.1874, 0.2179, 0.7528], ["Y", 0.8022, 0.7997, 0.6504], ["O", 0.9904, 0.4603, 0.9642], ["O", 0.2512, 0.5374, 0.7394], ["Mg", 0.8266, 0.9903, 0.7065], ["O", 0.3267, 0.1413, 0.6799], ["O", 0.5448, 0.7059, 0.9132], ["O", 0.9819, 0.46, 0.6828], ["O", 0.8345, 0.6619, 0.6791], ["Mg", 0.0723, 0.334, 0.8701], ["O", 0.9009, 0.9218, 0.7366], ["O", 0.3163, 0.628, 0.6799], ["Y", 0.4696, 0.8486, 0.9355], ["O", 0.6638, 0.8638, 0.9632], ["O", 0.4008, 0.2457, 0.8009], ["Y", 0.4746, 0.698, 0.7133]]}, "definitions": "The barrier for holes is the channel's valence edge less the insulator's, and that for electrons is the insulator's conduction edge less the channel's. By our own rule, the glass's valence edge passes over one filled level for every 20 anions, which in oxides usually puts it 0.2 to 0.7 eV under the highest, and with nitrogen can put it further. Its conduction edge passes over up to as many empty levels that are spread over fewer than ten atoms.", "notes_on_the_results": {"known_limit": "Against 12 measured cases on GaN and SiC, ten of this method's conduction edges were within about 0.8 eV, as often high as low. MgO's was about 3 eV too low, and that of an oxide of Al and Ti 1.5 eV too high. So a change in the barrier for electrons between insulators was no better than predicting none. "}, "run_times": ["r²SCAN and HSE06 on the channel's crystal (8 atoms): 8 s on 16 vCPUs (Intel Xeon).", "melt, quench and vibrations of the glass with PET-MAD, 6 runs (108 atoms): 1,664 to 1,764 s each on 4 vCPUs (AMD EPYC).", "r²SCAN relaxation of the glass in the DFT code, 6 runs (108 atoms): 193 to 602 s each on 16 vCPUs (AMD EPYC, Intel Xeon).", "levels of the glass in the DFT code, once with HSE06 and twice with dielectric-dependent PBE0, 6 runs (108 atoms): 225 to 496 s each on 16 vCPUs (AMD EPYC, Intel Xeon).", "melt and quench of the insulator on the channel with PET-MAD, 10 runs (276 atoms): 1,029 to 1,886 s each on 16 vCPUs (AMD EPYC).", "r²SCAN relaxation of the stack in the DFT code, 10 runs (372 atoms): 174 to 323 s each on 16 vCPUs (AMD EPYC)."]}